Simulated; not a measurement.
{"formula": "Nd5Zr3Ni16As12", "space_group": "P-62m", "property": "orbital make-up of the electronic states", "method": {"name": "r²SCAN, with Löwdin's projections of the states", "program": "our DFT code", "known_error": "In our tests on 61 crystals, our DFT code and VASP agreed within 0.05 eV on a centre and 1 point on a share nine times in ten, but another choice of orbitals often changes a share by 10 to 60% of itself, and typically moves a centre by 0.1 eV, or by 0.3 for an early metal's d and 0.7 for a metal's p."}, "notes": ["Our DFT code projects the states on free atoms' orbitals, made orthogonal by Löwdin's method, and our own script averages over energy, so counts and shares are approximate.", "A shell's centre is the mean energy of the middle 80% of its filled states, over all its element's atoms, and its marks are the means around their 10% and 90% points. Its count includes its share of the bonds, so a formally empty shell has one too.", "Energies are from the Fermi level, and states are counted down to −12 eV, or −17 for Nd 5d, Zr 4d, As 4s and As 4p. A shell may have gaps between its marks, so its centre is a mean and needn't be a level. Weight in a distant band can pull a mark far out, and the centre too.", "Densities of states are of both spins, and are converged to about 5%, except beside narrow peaks and in dips. Those at the Fermi level are averaged over about 0.1 eV, so beside a steep edge they take in its tail.", "The rest of the states lies in shells that aren't named, such as most elements' outer s, or in no orbital, as between the atoms. Most metals' empty p shells aren't projected on, so their neighbours' counts and shares take in part of that weight.", "The d shell of Nd is wide enough to take in part of the neighbours' states, so its weight in the filled states and at the Fermi level can be too high.", "The remaining notes are on the crystal's structure and ground state.", "Nd is calculated as trivalent, with its 4f electrons held in the core, so their moment and levels are left out. Its PAW file is pslibrary's, regenerated with an added f projector that was set by agreement with VASP."], "structure": {"cell": {"a": 12.761, "c": 3.99}, "sites": [["Nd", "2c", "1/3", "2/3", 0], ["Nd", "3g", 0.1894, 0, 0.5], ["Zr", "3f", 0.5726, 0, 0], ["Ni", "1a", 0, 0, 0], ["Ni", "3g", 0.7251, 0, 0.5], ["Ni", "6j", 0.1871, 0.8079, 0], ["Ni", "6k", 0.1184, 0.4874, 0.5], ["As", "3f", 0.3647, 0, 0], ["As", "3f", 0.8201, 0, 0], ["As", "6k", 0.1729, 0.6996, 0.5]], "relaxed_in": "r²SCAN", "starting_structure": "a calculated one from the Materials Project"}, "values": {"filled_shells": {"Nd 5d": {"electrons_per_atom": 2.4, "centre_eV": -3.09, "lower_mark_eV": null, "upper_mark_eV": -0.6}, "Zr 4d": {"electrons_per_atom": 3.2, "centre_eV": -3.06, "lower_mark_eV": null, "upper_mark_eV": -0.6}, "Ni 3d": {"electrons_per_atom": 8.9, "centre_eV": -2.02, "lower_mark_eV": -3.8, "upper_mark_eV": -0.8}, "As 4s": {"electrons_per_atom": 1.5, "centre_eV": -12.24, "lower_mark_eV": -12.9, "upper_mark_eV": -9.4}, "As 4p": {"electrons_per_atom": 3.8, "centre_eV": -4.53, "lower_mark_eV": -6.3, "upper_mark_eV": -1.7}}, "states_at_the_fermi_level_per_eV_per_atom": 0.5, "mean_states_per_eV_per_atom_in_ranges_from_the_fermi_level": {"−1.5 to 0 eV": 0.92, "−0.3 to 0 eV": 0.42, "0 to 0.3 eV": 0.51, "0 to 1.5 eV": 0.35}, "shares_at_the_fermi_level_percent": {"Ni 3d": 58, "As 4p": 19, "Zr 4d": 11, "Nd 5d": 8, "As 4s": 1, "the rest": 4}, "states_at_the_fermi_level_per_eV_per_atom_of_its_element": {"Nd 5d": 0.28, "Zr 4d": 0.67, "Ni 3d": 0.65, "As 4s": 0.011, "As 4p": 0.28}}, "ground_state": {"method": "r²SCAN", "program": "our DFT code", "energy_above_hull_meV_per_atom": 0, "magnetic_order_without_4f_moments": "none"}, "notes_on_the_results": {"notes": ["Part of Nd 5d lies far down, among the s bands, which pull its lower mark down to −9.0 eV, so that isn't given as a value.", "Part of Zr 4d lies far down, among the s bands, which pull its lower mark down to −7.9 eV, so that isn't given as a value.", "Within 1.5 eV of the Fermi level the density of states, per eV and atom and averaged over about 0.1 eV, is highest (2.00) at the lower end of that range. Within 1.5 eV of the Fermi level it is lowest (0.18) at +0.90 eV."]}, "run_times": {"this_property": ["Our DFT code, r²SCAN single point with density of states (36 atoms, 144 k-points, 612-point k-mesh for the density of states): 3.4 min on 16 vCPUs (AMD EPYC)."]}}